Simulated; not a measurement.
{"formula": "FeRe2O8", "space_group": "C2/m", "property": "effective masses", "method": {"name": "r²SCAN+U+rVV10 without spin–orbit coupling or phonons, as the bare bands' conductivity masses, averaged over each edge's carriers at 300 K", "program": "The DFT code and BoltzTraP2 26.3.1"}, "notes": ["The layers lie in the ab plane.", "A carrier's mass is the harmonic mean over directions.", "The distance to the next band is the least at one k-point, among the states within 0.1 eV of the edge.", "A density-of-states mass is that of one band with both spins which would hold as many carriers.", "The moments are held in their order, which a real crystal may have lost at 300 K. Another order, even of nearly the same energy, can halve or double a heavy mass.", "Values are capped at 50 mₑ. A heavier mass is only rough, and the interpolation's noise can make it far too light.", "These masses can depend strongly on the U, and with the same U two codes differed by a quarter in one of our tests. Real carriers in such a crystal may hop as small polarons, which are left out.", "Coordinates of k are in the reciprocal axes of the conventional cell.", "The remaining notes are on the crystal's structure and ground state.", "In our tests on oxides, the gap in r²SCAN with a U missed measured ones by 0.5 eV on average, and was about as often too wide as too narrow.", "r²SCAN+U+rVV10 can choose the wrong magnetic order, or give one to a crystal that really has none.", "With a U, an order of the d orbitals can distort a crystal far more than it really does."], "caution": "Some of these results are doubtful; see the notes after them.", "values": {"electron_mass_mₑ": 1.6, "electron_masses_by_direction_mₑ": {"at 3° from a": 0.96, "along b": 2.2, "at 3° from the normal to the ab plane": 3.0}, "electron_mass_within_layers_mₑ": 1.3, "electron_density_of_states_mass_mₑ": 1.1, "effective_density_of_conduction_states_at_300_K_per_cm3": 3e+19, "conduction_bottom_at": "zone-boundary point k = (0, 0, 0.5)", "distance_to_the_next_conduction_band_of_its_spin_eV": 0.51, "distance_to_the_conduction_bottom_of_the_other_spin_eV": 0.48, "hole_mass_mₑ": 4.8, "hole_masses_by_direction_mₑ": {"along b": 1.6, "at 16° from [10−1]": "over 50", "at 15° from [101]": "over 50"}, "hole_mass_within_layers_mₑ": 3.2, "hole_density_of_states_mass_mₑ": 11, "effective_density_of_valence_states_at_300_K_per_cm3": 9.4e+20, "valence_top_at": "near k = (0.12, 0.47, −0.43)", "distance_to_the_next_valence_band_of_its_spin_eV": 2.41, "distance_to_the_valence_top_of_the_other_spin_eV": 1.65}, "structure": {"cell": {"a": 9.744, "b": 5.896, "c": 5.529, "beta": 91.86}, "sites": [["Fe", "2a", 0, 0, 0], ["Re", "4i", 0.3268, 0, 0.3019], ["O", "4i", 0.1484, 0, 0.2706], ["O", "4i", 0.3664, 0, 0.6056], ["O", "8j", 0.1106, 0.2565, 0.8304]], "relaxed_in": "r²SCAN+U+rVV10 (U = 2.5 eV on Fe)", "starting_structure": "a calculated one, made by putting other elements into a structure from the Materials Project or the Crystallography Open Database and relaxing it with the learned potential PET-OMat"}, "ground_state": {"method": "r²SCAN+U+rVV10", "program": "dft", "energy_above_hull_meV_per_atom": 0, "magnetic_order": "ferromagnetic", "kind_of_order_is_decided_in_this_method": false}, "notes_on_the_results": {"notes": ["Holes, whose edge lies at a point near k = (0.12, 0.47, −0.43): 1.62 mₑ along b, 120 at 16° from [10−1] and 860 at 15° from [101], with a harmonic mean of 4.78. Within the layers the mass runs from 1.62 mₑ along b to 210 along a, with a harmonic mean of 3.21, or 3.13 with the heavier counted as 50. Their density-of-states mass, that of one band with both spins which would hold as many carriers as all their valleys do, is 11.2 mₑ. At the edge's own wavevector, the next band of its spin lies 2.62 eV lower. Among the states within 0.1 eV of the edge, that vertical distance falls to about 2.41 eV. The other spin's edge lies about 1.65 eV lower.", "HSE06 puts the valence top at zone-boundary point k = (0.5, 0.5, 0), so the holes' masses may differ from these.", "The remaining notes are on the crystal's structure and ground state.", "The crystal's relaxation moved far from the starting structure.", "The crystal's relaxation began in space group P-3m1 with 11 atoms in the primitive cell, and didn't keep that symmetry.", "The magnetic order is undecided, since the lowest states are too close to rank with confidence.", "The gap depends on the order: in r²SCAN+U+rVV10 and on the same k-points, another state, with opposed spins and no net moment, has a gap that is 0.09 eV wider."], "on_the_method": {"known_error": "We have no test on magnets or on bands as narrow as its holes', whose masses depend strongly on the functional and the U, and whose real carriers often hop as small polarons."}}, "run_times": {"this_property": ["r²SCAN+U+rVV10 single point with band energies, 6 runs (11 atoms, 240 k-points, spin-polarised): from 7 s (bands at 1 k-point) to 58 s (bands at 262 k-points) on 16 vCPUs, summing to 2.7 min.", "BoltzTraP2, band interpolation and Boltzmann transport (11 atoms, 4 bands, 626 irreducible k-points): 10 s on 4 vCPUs (AMD EPYC).", "Together these used 44 vCPU-minutes."]}}